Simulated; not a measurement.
{"formula": "LaPd2Al2", "space_group": "I4/mmm", "property": "relaxed structure and formation energy", "method": {"name": "r²SCAN", "program": "dft", "known_error": "On alloys and other crystals with few anions or none in our tests, it missed measured formation enthalpies by 0.05 eV per atom and volumes by 1.5% on average. Its competing phases and elements may have used any of our builds. Put on one zero, their energies agreed within 0.13 meV per atom in nine of ten, but about one magnetic run in fifty ended in another state."}, "notes": ["The hull is built from a list of measured and predicted phases of these elements, in the same method. Most of those were relaxed by a learned potential and then loosely by DFT, which in a few left the potential's cell as it was.", "In our tests the cohesive energies of 22 transition metals missed by 0.4 eV per atom on average, and a compound carries its elements' errors in proportion.", "The states at the Fermi level are averaged over about 0.1 eV.", "The formation energy is relative to double hcp La, fcc Pd (ferromagnetic in r²SCAN, unlike the real metal; the moments lower that metal by about 10 meV per Pd atom) and fcc Al."], "structure": {"cell": {"a": 4.433, "c": 10.181}, "sites": [["La", "2a", 0, 0, 0], ["Pd", "4d", 0, 0.5, 0.25], ["Al", "4e", 0, 0, 0.3655]], "relaxed_in": "r²SCAN", "before_relaxation": {"source": "a calculated one from the Alexandria database", "space_group": "I4/mmm", "cell": {"a": 4.368, "c": 10.554}, "sites": [["La", "2a", 0, 0, 0], ["Pd", "4d", 0, 0.5, 0.25], ["Al", "4e", 0, 0, 0.3701]]}}, "values": {"formation_energy_eV_per_atom": -0.831, "energy_above_hull_meV_per_atom": 58, "cohesive_energy_eV_per_atom": 4.69, "band_gap_eV": 0.0, "states_at_fermi_level_per_eV_per_atom": 0.69, "unenhanced_sommerfeld_coefficient_mJ_per_K2_per_mol_of_atoms": 1.62, "density_g_per_cm3": 6.73, "volume_Å3_per_atom": 20.01, "magnetic_order": "none", "dimensions_of_bonding": 3, "is_polar": false, "nearest_neighbours_Å": {"Pd–Al": 2.51, "La–Pd": 3.38}, "neighbours": {"La": "8 Pd at 3.38 Å and 8 Al at 3.42 Å", "Pd": "4 Al at 2.51 Å, 4 Pd at 3.13 Å and 4 La at 3.38 Å", "Al": "4 Pd at 2.51 Å, 1 Al at 2.74 Å and 4 La at 3.42 Å"}, "lowest_mixture_of_other_formulas": [{"formula": "LaPd2Al3", "space_group": "P6/mmm", "share_of_atoms": 0.343, "formation_energy_eV_per_atom": -0.877, "structure_is_from": "the Materials Project"}, {"formula": "LaPd3Al2", "space_group": "Pnma", "share_of_atoms": 0.343, "formation_energy_eV_per_atom": -0.915, "structure_is_from": "OQMD"}, {"formula": "La3Pd4Al4", "space_group": "Immm", "share_of_atoms": 0.314, "formation_energy_eV_per_atom": -0.875, "structure_is_from": "Alexandria"}], "energy_above_that_mixture_meV_per_atom": 58}, "notes_on_the_results": {"notes": ["DFT reaches this structure both by itself and after a learned potential has taken the relaxation's first steps. No distortion of lower symmetry was looked for, except any that an order of spins or orbitals brings, so the crystal may be unstable against one.", "Another structure of this formula, one from the Materials Project in space group P4/nmm, lies 56 meV per atom below the crystal. That structure has a formation energy of −0.887 eV per atom and 19.7 Å³ per atom, and is listed with 10 atoms in its primitive cell. On its own mesh of k-points, that structure's gap is zero in r²SCAN. The Materials Project or the COD lists a sample in that space group.", "No lower state came from starting with parallel or opposed spins."]}, "run_times": {"relaxation_and_ground_state": ["The learned potential PET-MAD, first guess at the structure, which DFT may not use (5 atoms): 19 s on 4 vCPUs (AMD EPYC).", "r²SCAN single point, 12 runs: from 4 s (5 atoms, 432 k-points, light settings) to 17 s (10 atoms, 216 k-points, spin-polarised, light settings) on 4 vCPUs, summing to 1.7 min.", "r²SCAN single point (10 atoms, 256 k-points, spin-polarised, light settings): 13 s on 16 vCPUs (Intel Xeon).", "r²SCAN relaxation, 2 runs (5 atoms): 11 s (147 k-points, 4 steps) and 19 s (400 k-points, 6 steps) on 4 vCPUs (Intel Xeon).", "r²SCAN single point with band energies (5 atoms, 512 k-points, bands at 199 k-points): 16 s on 4 vCPUs (Intel Xeon).", "Together these used 15 vCPU-minutes."]}}